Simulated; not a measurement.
{"formula": "Y2Cu3AgGe4", "space_group": "P-4m2", "property": "optical response and colour of a metal", "method": {"name": "r²SCAN", "program": "dft", "known_error": "In our tests on 21 metals, its reflectance near 633 nm missed the measured one by 4 percentage points in the median, but by 19 to 28 in copper, TiN and AuAl₂, and in an earlier test by 38 in VN."}, "notes": ["The spectrum is that of independent particles, without local fields or spin–orbit coupling. The free electrons' damping isn't calculated, but taken as 0.1 eV. The transitions between bands are smeared by 0.1 eV, and their lifetimes, which would smooth peaks and dips, are left out.", "A reflectance is a flat surface's at normal incidence, and the colour is that of its mirror reflection in daylight. They and ε are means over polarisations. The film is free-standing and has that mean ε, and the sunlight is AM1.5G. The sphere is far smaller than the wavelength, and a value for a range is a mean over photon energy.", "r²SCAN puts the filled d bands of Cu too high, so any transitions from them begin too low, in a true metal by some tenths of an eV.", "The lowest plasmon is taken as the first energy at which ε₁ rises through zero with an ε₂ under 2, or under 5 if that zero is sharp. The strongest peak of energy loss can lie far higher. Over 8 eV ε₁ often grazes zero, so the plasmon can be many eV wide, and another zero could have counted. Its energy hasn't been tested against measurement."], "values": {"unscreened_plasma_energy_of_free_electrons_eV": 4.52, "least_unscreened_plasma_energy_over_polarisations_eV": 4.08, "polarisation_of_plasmon_and_onset": "across c", "lowest_plasmon_eV": 15.04, "interband_onset_eV": null, "reflectance_percent": {"450 nm": 53, "550 nm": 53, "633 nm": 55, "650 nm": 55}, "permittivity_at_633_nm": {"ε1": -1.5, "ε2": 20}, "interband_ε2": {"0.5 eV": 71, "0.75 eV": 38, "1 eV": 27, "1.25 eV": 20, "1.5 eV": 20, "2 eV": 19, "3 eV": 15, "5 eV": 8.8}, "plasmonic_quality_−ε1/ε2_at_633_nm": 0.08, "colour_CIELAB": {"L*": 78, "a*": 2, "b*": 1, "C*": 2}, "sunlight_absorbed_by_an_opaque_piece_percent": 41, "daylight_through_a_10_nm_film_percent": 25, "width_of_hyperbolic_range_eV": 0.0, "absorption_of_a_small_sphere_in_water_um2_per_um3": {"400 to 700 nm": 15, "700 to 1350 nm": 6.2}, "mean_interband_ε2_from_800_to_2500_nm": 32}, "structure": {"cell": {"a": 4.121, "c": 10.309}, "sites": [["Y", "2g", 0, 0.5, 0.2539], ["Cu", "1a", 0, 0, 0], ["Cu", "2g", 0, 0.5, 0.629], ["Ag", "1b", 0.5, 0.5, 0], ["Ge", "1c", 0.5, 0.5, 0.5], ["Ge", "1d", 0, 0, 0.5], ["Ge", "2g", 0, 0.5, 0.8553]], "relaxed_in": "r²SCAN", "starting_structure": "a calculated one from the Alexandria database"}, "ground_state": {"method": "r²SCAN", "program": "dft", "energy_above_hull_meV_per_atom": 74, "magnetic_order": "none"}, "notes_on_the_results": {"notes": ["The free electrons' plasma energy is 4.52 eV (4.7 across c and 4.1 along c). The plasmon is given for light polarised across c, where the crystal conducts best. That polarisation's ε₁ first rises through zero at 2.55 eV, but with an ε₂ of 17 that is too damped to count as a plasmon. The lowest zero that is sharp, or has little loss, is the plasmon at 15.04 eV.", "For light polarised across c, the ε₂ of the transitions between bands is already over 1 at 0.3 eV, the lowest energy that is looked at, so no onset is given. A clear window, in which it stays under 1 just above the plasmon, is looked for only where the plasmon lies under 5 eV.", "At 633 nm, by axis, ε is −2.6 + 20i across c and 0.73 + 20i along c. Depending on the polarisation, it reflects 57% across c and 53% along c, a contrast of 4 points.", "The absorption of a small sphere of it in water has no strong, clear peak between 0.5 and 5 eV, but rises to 61 μm² per μm³ by 5 eV. The sphere's plasmon needs ε₁ near −3.5 and a small ε₂.", "From 1.36 eV to 2.12 eV, ε₁ is negative for one polarisation and positive for another, and that is the widest of several such stretches. But to count as hyperbolic it has to be larger in size than ε₂ in both, and no such range is 0.05 eV wide. Within that stretch it comes nearest at 1.49 eV, where ε is −3.2 + 21i across c and 2.7 + 18i along c."]}, "run_times": {"this_property": ["r²SCAN single point with independent-particle optics (10 atoms, 384 k-points, 192-point k-mesh for the optics, 140 bands, k·p interpolation between the k-points): 2.1 min on 4 vCPUs (Intel Xeon)."]}}